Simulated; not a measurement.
{"formula": "C18H18Br2N2O2", "space_group": "P-1", "property": "relaxed structure and formation energy", "method": {"name": "r²SCAN+rVV10", "program": "dft", "known_error": "On molecular and organic crystals with hydrogen in our tests, none with a Hubbard U, it put 14 formation energies 0.1 eV per atom below their measured enthalpies, and made volumes 5% too small, on average. Its competing phases and elements may have used any of our builds. Put on one zero, their energies agreed within 0.13 meV per atom in nine of ten, but about one magnetic run in fifty ended in another state."}, "notes": ["The hull is built from a list of measured and predicted phases of these elements, in the same method. Most of those were relaxed by a learned potential and then loosely by DFT, which in a few left the potential's cell as it was.", "The formation energy leaves out zero-point energy, which matters with so much hydrogen, and in our tests those of compounds rich in N–H bonds lay 0.06 to 0.19 eV per atom below their measured enthalpies.", "The cohesive energy is relative to free atoms, and not to free molecules.", "An organic compound can lie far above the hull and still keep, since its bonds change only over high barriers.", "The groups are judged by their atoms' distances, and leave out bonds to metals.", "A label such as C1 counts that element's sites, in the structure's order.", "The formation energy is relative to graphite, H₂ molecules, O₂ molecules, N₂ molecules and solid Br₂.", "Our list of phases has no other structure of this formula, so none was compared.", "In a crystal of molecules, the gap in r²SCAN+rVV10 was typically 35 to 45% narrower than by G₀W₀ in our tests."], "structure": {"cell": {"a": 5.001, "b": 8.162, "c": 10.482, "alpha": 95.71, "beta": 100.63, "gamma": 94.23}, "sites": [["C", "2i", 0.0228, 0.2395, 0.0226], ["C", "2i", 0.0578, 0.8343, 0.7646], ["C", "2i", 0.0728, 0.9899, 0.5687], ["C", "2i", 0.0909, 0.1314, 0.3675], ["C", "2i", 0.1184, 0.392, 0.847], ["C", "2i", 0.135, 0.671, 0.2263], ["C", "2i", 0.1962, 0.3459, 0.9715], ["C", "2i", 0.2257, 0.8273, 0.0551], ["C", "2i", 0.3049, 0.7828, 0.1797], ["H", "2i", 0.108, 0.1105, 0.628], ["H", "2i", 0.1319, 0.2504, 0.4294], ["H", "2i", 0.2505, 0.4775, 0.8084], ["H", "2i", 0.2733, 0.9461, 0.5658], ["H", "2i", 0.2902, 0.0892, 0.3592], ["H", "2i", 0.3126, 0.2019, 0.1827], ["H", "2i", 0.358, 0.9139, 0.0184], ["H", "2i", 0.3919, 0.3943, 0.0312], ["H", "2i", 0.4981, 0.8355, 0.2391], ["O", "2i", 0.3087, 0.8347, 0.7912], ["N", "2i", 0.1075, 0.201, 0.1505], ["Br", "2i", 0.2559, 0.6026, 0.3942]], "relaxed_in": "r²SCAN+rVV10", "before_relaxation": {"source": "a measured one from the Crystallography Open Database", "space_group": "P-1", "cell": {"a": 4.946, "b": 8.66, "c": 10.729, "alpha": 90.81, "beta": 100.27, "gamma": 96.33}, "sites": [["C", "2i", 0.0242, 0.2398, 0.0238], ["C", "2i", 0.0546, 0.8346, 0.7643], ["C", "2i", 0.0727, 0.9862, 0.5668], ["C", "2i", 0.0924, 0.1322, 0.3667], ["C", "2i", 0.1083, 0.3942, 0.8485], ["C", "2i", 0.1314, 0.6733, 0.2225], ["C", "2i", 0.1858, 0.3508, 0.9713], ["C", "2i", 0.2131, 0.8289, 0.051], ["C", "2i", 0.2895, 0.7848, 0.1739], ["H", "2i", 0.1062, 0.0837, 0.6157], ["H", "2i", 0.1324, 0.2283, 0.4175], ["H", "2i", 0.2198, 0.4695, 0.8142], ["H", "2i", 0.2506, 0.9509, 0.5631], ["H", "2i", 0.2674, 0.0949, 0.3601], ["H", "2i", 0.2846, 0.1971, 0.1758], ["H", "2i", 0.3241, 0.9062, 0.0185], ["H", "2i", 0.3503, 0.3973, 0.0196], ["H", "2i", 0.4515, 0.8324, 0.2236], ["O", "2i", 0.3049, 0.8331, 0.7897], ["N", "2i", 0.1102, 0.1998, 0.1506], ["Br", "2i", 0.2458, 0.6079, 0.39]]}}, "values": {"formation_energy_eV_per_atom": -0.155, "energy_above_hull_meV_per_atom": 215, "cohesive_energy_eV_per_atom": 4.89, "band_gap_eV": 3.65, "gap_is_direct": true, "least_direct_gap_eV": 3.65, "density_g_per_cm3": 1.81, "volume_Å3_per_atom": 9.92, "magnetic_order": "none", "covalent_groups_of_non_metals_per_formula_unit": {"C18H18Br2N2O2": 1}, "dimensions_of_bonding": 0, "is_polar": false, "nearest_neighbours_Å": {"H–N": 1.02, "C–H": 1.08, "C–O": 1.23, "C–C": 1.39, "C–Br": 1.9}, "neighbours": {"C1": "2 C at 1.39 and 1.40 Å and 1 N at 1.40 Å", "C2": "1 O at 1.23 Å, 1 N at 1.36 Å and 1 C at 1.51 Å", "C3 and C4": "2 H at 1.09 to 1.10 Å (106 to 107° apart) and 2 C at 1.51 to 1.52 Å (C–C–C 112 to 113°)", "C5, C7, C8 and C9": "1 H at 1.08 Å and 2 C at 1.39 to 1.40 Å (C–C–C 119 to 121°)", "C6": "2 C at 1.39 Å (121° apart) and 1 Br at 1.90 Å", "H1, H2, H3, H4, H5, H7, H8 and H9": "1 C at 1.08 to 1.10 Å", "H6": "1 N at 1.02 Å, facing 1 O at 1.91 Å (N–H···O 167°)", "O": "1 C at 1.23 Å", "N": "1 H at 1.02 Å and 2 C at 1.36 and 1.40 Å (C–N–C 126°)", "Br": "1 C at 1.90 Å"}, "lowest_mixture_of_other_formulas": [{"formula": "C", "share_of_atoms": 0.393}, {"formula": "NH4Br", "space_group": "P-43m", "share_of_atoms": 0.286, "formation_energy_eV_per_atom": -0.6, "structure_is_from": "the Materials Project"}, {"formula": "CH4", "space_group": "I-43m", "share_of_atoms": 0.179, "formation_energy_eV_per_atom": -0.258, "structure_is_from": "the Materials Project"}, {"formula": "H2O", "space_group": "R-3", "share_of_atoms": 0.143, "formation_energy_eV_per_atom": -1.067, "structure_is_from": "the Materials Project"}], "energy_above_that_mixture_meV_per_atom": 215}, "measured": ["Measured at an unlisted temperature: a = 4.946 Å, b = 8.660 Å, c = 10.729 Å, α = 90.81°, β = 100.27° and γ = 96.33° (Samai and Biradha, CrystEngComm, 2009; COD 7200341). The relaxed volume is 7.3% smaller. In the measured cell, the relaxed fractional coordinates put every atom but H within 0.10 Å of its measured place, and every H within 0.27 Å. A measured place of H is often rough, above all where it was found with X-rays, which hardly see H and put it too near the atom that it is bonded to. One C atom's 2 nearest C in the measured crystal lie at a mean of 1.35 Å, and in the relaxed one the same atoms lie at a mean of 1.39 Å. Either the calculation or the measurement may be at fault, since published coordinates are often much less sure than the cell.", "Measured: volume 10.70 Å³/atom (296 K, diffraction)."], "notes_on_the_results": {"notes": ["DFT reaches this structure both by itself and after a learned potential has taken the relaxation's first steps. No distortion of lower symmetry was looked for, except any that an order of spins or orbitals brings, so the crystal may be unstable against one.", "Its volume ends 7% smaller than in the measured structure from which it began. The calculation leaves out thermal and zero-point expansion.", "The strongest bonds, judged by their lengths, form separate C₁₈H₁₈O₂N₂Br₂ groups, and the shortest contact between those is H–O at 1.91 Å. Between atoms other than H it is O–N at 2.91 Å.", "No moments survive from a start with parallel spins.", "The band gap is direct, at Γ."]}, "run_times": {"relaxation_and_ground_state": ["The learned potential PET-MAD, first guess at the structure, which DFT may not use (42 atoms): 23 s on 4 vCPUs (AMD EPYC).", "r²SCAN+rVV10 single point, 2 runs (42 atoms, 24 k-points, spin-polarised): 15 to 33 s each on 16 vCPUs (Intel Xeon).", "r²SCAN+rVV10 relaxation, 5 runs (42 atoms): from 6 s (30 k-points, 2 steps) to 52 s (24 k-points, 16 steps) on 16 vCPUs, summing to 2.5 min.", "r²SCAN+rVV10 single point with band energies, 2 runs (42 atoms, 30 k-points): 9 s (bands at 7 k-points) and 17 s (bands at 106 k-points) on 16 vCPUs (Intel Xeon).", "Together these used 62 vCPU-minutes."]}}